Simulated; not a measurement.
{"property": "capture of carriers at a defect's level", "host": "monoclinic HfO₂", "formula": "HfO2", "space_group": "P2_1/c", "defect": "Ba on a site of Hf next to N on a site of O", "symbol": "Ba_Hf–N_O", "level": "(+2/+1)", "lies_on": "site 2 of O's 2 kinds (3 Hf at a mean 2.08 Å in the crystal)", "series": ["Capture at the levels of Ba_Hf–N_O in monoclinic HfO₂", "Capture at the (+2/+1) level of Ba_Hf in monoclinic HfO₂, alone and with a neighbouring defect", "Capture at the (+2/+1) level of N_O in monoclinic HfO₂, alone and with a neighbouring defect"], "method": "Every value is calculated by DFT, and not measured, in our plane-wave PAW DFT code. Each is under its method's name: the screened hybrid HSE06; DD-r²SCAN, which is r²SCAN with a share of 1/ε∞ = 0.22 of unscreened exact exchange; the middle-range hybrid HISS; or plain r²SCAN, whose gap is too narrow. The cell has 144 sites, on r²SCAN's lattice, with one mean-value k-point and smooth cutoffs centred on 510 eV (HSE06 and HISS) and 540 eV (DD-r²SCAN and r²SCAN). Each charge's start came from a search of many sites, shapes and spins in r²SCAN and HSE06, on an earlier build. HSE06 relaxed those starts. To find two states that a downhill path joins, one charge's structure is then given the other charge and relaxed. Each method relaxed both states at those spins, and followed each along the line through the minima, with closed shells kept unpolarised. Lower electronic states were searched for at both minima's structures, and not at the other points. The points take a looser SCF tolerance than the default, which moved a test's energy by under 0.2 meV. Where the carrier leaves its orbital on the defect, the difference of the two curves is extended as a straight line. Levels have Kumagai and Oba's correction (Phys. Rev. B 89, 195205), and count from that method's own band edges. The ions beyond the cell are added, as a second vibration that a point charge displaces, to the relaxation energies, Huang–Rhys factors, light, barriers and cross-sections. Cross-sections follow Alkauskas, Yan and Van de Walle (Phys. Rev. B 90, 075202), on each method's anharmonic curves. All take HSE06's electron–phonon coupling with the bands within 26 meV of the edge, uncorrected for the cell's charge, and a point charge's Sommerfeld factor at HSE06's harmonic mean mass. That analysis is by our own code. There is no spin–orbit coupling, dispersion term, vibrational entropy or narrowing of the gap by vibrations.", "lab_check": {"result": "This kind missed most of the marks that were set before it was compared with measurements. Only its levels passed. The figures are HSE06's, mostly for Si, Ge and GaN, and no gate oxide or silicon nitride was checked.", "levels": "Passed in HSE06 and DD-r²SCAN, and missed in the other two. 55 of 57 were found, and missed by 0.13 eV on average (10% of the gap), and by up to 0.67. DD-r²SCAN's missed by 0.13, HISS's by 0.18 and r²SCAN's by 0.28. Differences within a host missed by 0.14 eV, which is 90% of their mean size, though those over 0.2 eV had the right sign in 93% of pairs. The only three in oxides (Ga₂O₃ and ZnO) were all about 0.4 eV too shallow (34 to 71% of their depth). HSE06's gaps of GaN and AlN are 8% too narrow, and the other hybrids' 5 to 16% too wide. Oxides' gaps may be further off.", "relaxation_energies": "Missed. 20 were too large by 0.17 eV on average (53% of the measured mean), as an offset and not a factor, and the other hybrids' were larger still. In GaN about 0.07 eV of that comes from how the measured ones are defined. Changes within a host were good to 28%, and those over 0.1 eV had the right sign in 96% of pairs. Ten phonon energies were 37% too low, largely as they leave out the ions beyond the cell.", "light": "Missed. All 16 energies were too low, by 0.45 eV on average (17%; DD-r²SCAN's missed by 12% and HISS's by 11%) and by up to 1.3 in ZnO, though changes over 0.2 eV within a host all had the right sign. Ten widths in GaN were within 11% on average, but their order was unreliable.", "cross_sections": "Missed badly. 30 of 44 got a value. The 16 that release under three times their relaxation energy were off by a median factor of 10, and by up to 10⁵. The other 14 were off by a median factor of about 6,000, and by up to 10¹⁰ or more, nearly all too low, as were all 7 at attractive centres.", "barriers": "Missed. The cross-sections' own had a value for only 11, which missed by 0.02 eV on average, or as much as their size. Of the 16 classical barriers on the curves, 8 were under 0.1 eV, and the rest were 0.12 to 2.3 eV. So a high barrier or a small cross-section here doesn't show that the real capture is slow."}, "known_error": "A random sample, of 69 levels of 25 defects, was repeated in HSE06 in a cell about twice as large, at one k-point. In gaps over 2 eV the levels moved by 0.3% of the gap on average, the relaxation energies by 1.5% of their mean and the barriers by 5% of theirs. In narrower gaps those were 1.3%, 7% and 27%, the last mostly in a few cases. Cross-sections typically moved under twofold, but at worst by over 10⁵ (in Ge). By the later, fuller set of those repeats, about one in nine distances between the minima, and one in seven Huang–Rhys factors, moved by 10% or more. Searching 26 crossings in all coordinates changed their barriers by about 20% of their mean, and lowered 5 by over 0.1 eV. In a small cell, VASP's HSE06 repeated 172 sums of the two relaxation energies to 0.3% of their mean in the wider gaps, and to 0.5% in the narrower. In one more it ended in another electronic state, and was 55% higher. A barrier that rests on an extended curve is rough. Searching 61 defects again, with three times the random moves, found a lower state at 7 of their 183 stable charges (4%).", "definitions": "Q is the mass-weighted distance along the straight line from the higher charge's minimum (x = 0) to the lower's (x = 1). A charge's relaxation energy is its energy at the other's structure above its own minimum. Its phonon energy is from the cell's curvature along Q about that minimum, and its Huang–Rhys factor counts the phonons in its relaxation. A barrier on the curves is the least classical energy at which the two states meet, with the carrier at its band's edge. Tunnelling or a crossing off the line can make a real activation energy far lower, and a repulsive centre's field adds to it. Marcus's is (released − λ)²/4λ, for the mean relaxation energy λ, where the two are within twofold. A capture is inverted if it releases more than the final charge's relaxation energy. Light's energies are vertical ones, between the level and that band's edge. They're given where they lie in the gap and both charges keep the carrier on the defect, and don't show that it glows. A width is at half height, for a Gaussian. It takes one vibration along the line for all those in the cell, and so is narrower than they would give wherever soft and stiff ones both take part. A cross-section is for direct capture by many phonons alone, into one final structure, and is the coefficient over √(3kT/m), with the density-of-states mass. It leaves out capture through excited or hydrogen-like states, other vibrations, Auger capture and light, so a real one can be far larger. The carrier is taken to be in its band, though many oxides trap holes by themselves. A host's atom between the sites, with an empty site beside it, has sometimes just swung aside by about 1 Å, with its bonds whole. A small v is a vacancy.", "notes_with_values_in_HSE06_unless_they_name_another_method": ["In this host HSE06 traps a hole with no defect, about 0.11 eV from its band's edge. So a defect binds one only by as much as its level is deeper than that.", "Some of these results are doubtful; see the notes after them."], "band_gap_eV": {"HSE06": 5.72, "DD-r²SCAN": 6.58, "HISS": 6.58, "r²SCAN": 4.59}, "level_above_valence_band_eV": {"HSE06": 2.07, "DD-r²SCAN": 2.55, "HISS": 2.69, "r²SCAN": 1.25}, "distance_between_the_minima_u½Å": {"HSE06": 3.83, "DD-r²SCAN": 3.88, "HISS": 3.94, "r²SCAN": 3.69}, "longest_move_of_an_atom_Å": {"HSE06": 0.32, "DD-r²SCAN": 0.33, "HISS": 0.34, "r²SCAN": 0.31}, "part_of_each_relaxation_energy_from_ions_beyond_the_cell_eV": 0.28, "states": [{"charge": 2, "net_spin_μB": 1, "structure_in_HSE06": "One Ba lies 0.89 Å from a 7-fold site of Hf, with 9 O at 2.29 to 3.15 Å and 1 N at 2.84 Å. One N lies between the sites, with 2 O at 1.33 to 1.35 Å, 2 Hf at 2.26 to 2.67 Å and 1 Ba at 2.84 Å. A 3-fold site of O is empty, 1.31 Å from the Ba and 3.19 Å from the N. Those two atoms are 2.84 Å apart.", "relaxation_energy_eV": {"HSE06": 1.59, "DD-r²SCAN": 1.67, "HISS": 1.76, "r²SCAN": 1.37}, "phonon_energy_meV": {"HSE06": 26, "DD-r²SCAN": 26, "HISS": 26, "r²SCAN": 25}, "Huang_Rhys_factor": {"HSE06": 54.0, "DD-r²SCAN": 57.0, "HISS": 60.0, "r²SCAN": 46.0}}, {"charge": 1, "net_spin_μB": 0, "structure_in_HSE06": "One Ba lies 0.78 Å from a 7-fold site of Hf, with 9 O at 2.32 to 3.18 Å and 1 N at 2.96 Å. One N lies between the sites, with 2 O at 1.44 to 1.45 Å, 2 Hf at 2.27 Å and 1 Ba at 2.96 Å. A 3-fold site of O is empty, 1.37 Å from the Ba and 3.30 Å from the N. Those two atoms are 2.96 Å apart.", "relaxation_energy_eV": {"HSE06": 1.84, "DD-r²SCAN": 1.93, "HISS": 1.99, "r²SCAN": 1.73}, "phonon_energy_meV": {"HSE06": 35, "DD-r²SCAN": 35, "HISS": 36, "r²SCAN": 34}, "Huang_Rhys_factor": {"HSE06": 48.0, "DD-r²SCAN": 50.0, "HISS": 51.0, "r²SCAN": 46.0}}], "electron_capture": {"reaction": "Ba_Hf–N_O(+2) + e⁻ → Ba_Hf–N_O(+1)", "centre": "attractive", "energy_released_eV": {"HSE06": 3.65, "DD-r²SCAN": 4.03, "HISS": 3.89, "r²SCAN": 3.33}, "Marcus's_barrier_eV": {"HSE06": 0.55, "DD-r²SCAN": 0.69, "HISS": 0.54, "r²SCAN": 0.52}, "emitted_light_eV": {"HSE06": 1.81, "DD-r²SCAN": 2.1, "HISS": 1.9, "r²SCAN": 1.61}, "its_width_at_0_K_eV": {"HSE06": 0.57, "DD-r²SCAN": 0.58, "HISS": 0.57, "r²SCAN": 0.56}, "absorbed_light_that_frees_the_carrier_eV": {"HSE06": 5.24, "DD-r²SCAN": 5.71, "HISS": 5.64}, "doubts_on_the_cross_section": "With the coupling at Ba_Hf–N_O(+2) instead, HSE06 gives 2.7e-22 cm². An attractive centre often captures much faster through its hydrogen-like states.", "direct_multiphonon_cross_section_at_300_K_cm²": {"HSE06": 5.9e-20, "DD-r²SCAN": 2.5e-22, "HISS": 8.3e-21, "r²SCAN": 1.3e-18}, "its_range_among_the_hybrids_in_decades": 2.4, "in_HSE06": {"coupling_eV_per_u½Å": 0.025, "coupling_taken_at": "Ba_Hf–N_O(+1)", "Sommerfeld_factor_at_300_K": 21.0, "coefficient_at_300_K_cm³_per_s": 5.5e-13, "cross_section_cm²": {"150 K": 5e-21, "450 K": 5.7e-19}, "its_activation_energy_near_300_K_eV": 0.13}}, "hole_capture": {"reaction": "Ba_Hf–N_O(+1) + h⁺ → Ba_Hf–N_O(+2)", "centre": "repulsive", "energy_released_eV": {"HSE06": 2.07, "DD-r²SCAN": 2.55, "HISS": 2.69, "r²SCAN": 1.25}, "barrier_on_the_curves_eV": {"HSE06": 0.06, "r²SCAN": 0.0}, "Marcus's_barrier_eV": {"HSE06": 0.02, "DD-r²SCAN": 0.08, "HISS": 0.09, "r²SCAN": 0.01}, "emitted_light_eV": {"HSE06": 0.48, "DD-r²SCAN": 0.87, "HISS": 0.93}, "its_width_at_0_K_eV": {"DD-r²SCAN": 0.56, "HISS": 0.58}, "absorbed_light_that_frees_the_carrier_eV": {"HSE06": 3.91, "DD-r²SCAN": 4.48, "HISS": 4.68, "r²SCAN": 2.98}, "doubts_on_the_cross_section": "With the coupling at Ba_Hf–N_O(+1) instead, HSE06 gives 8.4e-19 cm².", "direct_multiphonon_cross_section_at_300_K_cm²": {"HSE06": 4e-17, "DD-r²SCAN": 2.2e-18, "HISS": 1.7e-18, "r²SCAN": 1.5e-16}, "its_range_among_the_hybrids_in_decades": 1.4, "in_HSE06": {"coupling_eV_per_u½Å": 0.046, "coupling_taken_at": "Ba_Hf–N_O(+2)", "Sommerfeld_factor_at_300_K": 0.0014, "coefficient_at_300_K_cm³_per_s": 2.7e-10, "cross_section_cm²": {"150 K": 4.1e-18, "450 K": 1.2e-16}, "its_activation_energy_near_300_K_eV": 0.08}}, "agreement_between_methods": {"the_level_lies": {"in the gap's lower half": "HSE06, DD-r²SCAN, HISS and r²SCAN"}, "the_lower_barrier_on_the_curves_is": {"the hole's": "HSE06, DD-r²SCAN, HISS and r²SCAN"}, "the_electron's_capture_is": {"inverted": "HSE06, DD-r²SCAN, HISS and r²SCAN"}, "the_hole's_capture_is": {"inverted": "HSE06, DD-r²SCAN and HISS", "not inverted": "r²SCAN"}, "range_of_λ_among_the_hybrids_as_percent_of_its_mean": 9}, "atoms_in_HSE06": {"orbital_that_takes_the_carrier": "By Löwdin's projections at x = 0.5 and one k-point, which can make like atoms differ, it has 50% on N1 (mostly p), 12% on O1 (mostly p), 11% on O2 (mostly p) and 7% on Hf4 (mostly d), and 1% on the half of the atoms that is furthest from the defect.", "bonds_and_near_distances_that_change_most_Å_from_+2_to_+1": ["Hf4–N1 2.669 → 2.273", "Hf5–O1 2.532 → 2.357", "O10–Ba1 3.139 → 2.985", "O11–Ba1 2.930 → 3.050", "O1–N1 1.326 → 1.446", "Ba1–N1 2.844 → 2.963"], "columns": "atom | place at x = 0, in Å from the defect's middle | move to x = 1, in Å | moments at x = 0 and 1, in μB | Bader charges likewise", "nearest_atoms": ["Ba1 | -0.51 -0.73 -0.50 | -0.04 0.10 0.02 | 0.01 0.00 | 1.56 1.56", "N1 | -0.16 1.87 0.58 | 0.27 0.17 0.04 | 0.54 0.00 | 0.21 -0.17", "O1 | 0.17 1.61 -0.67 | -0.13 0.07 -0.10 | 0.15 0.00 | -0.85 -0.96", "O2 | -0.02 0.83 1.43 | 0.06 0.03 0.02 | 0.15 0.00 | -0.88 -0.97", "O3 | 2.67 -1.60 0.69 | 0.01 -0.03 0.02 | 0.00 0.00 | -1.42 -1.43", "Hf1 | -1.60 2.21 2.29 | 0.10 -0.02 -0.09 | 0.02 0.00 | 2.76 2.75", "O4 | -1.94 -1.76 -1.97 | 0.01 0.01 0.01 | 0.00 0.00 | -1.38 -1.38", "Hf2 | 2.01 -2.89 -0.93 | -0.01 0.00 0.01 | 0.00 0.00 | 2.72 2.72", "Hf3 | 1.61 -0.45 2.02 | -0.01 0.01 0.00 | 0.01 0.00 | 2.71 2.70", "O5 | -2.29 -1.76 0.87 | 0.00 0.00 0.00 | 0.00 0.00 | -1.39 -1.39", "O6 | 1.00 -1.85 -2.47 | -0.01 0.01 0.02 | 0.00 0.00 | -1.39 -1.40", "O7 | 0.17 3.30 2.64 | -0.01 0.07 0.05 | 0.01 0.00 | -1.35 -1.34", "O8 | 0.75 4.14 -0.10 | 0.03 0.14 -0.08 | 0.02 0.00 | -1.34 -1.34", "O9 | 0.20 -1.83 2.36 | 0.00 -0.01 0.00 | 0.00 0.00 | -1.38 -1.39", "O10 | -2.69 1.12 0.78 | 0.05 -0.02 -0.05 | 0.01 0.00 | -1.38 -1.39", "O11 | 0.09 -3.57 -0.96 | 0.00 -0.01 0.00 | 0.00 0.00 | -1.38 -1.38", "Hf4 | 2.02 2.65 -0.76 | -0.14 -0.06 0.06 | 0.03 0.00 | 2.75 2.71", "Hf5 | -0.68 2.15 -3.00 | 0.00 -0.01 0.02 | 0.01 0.00 | 2.77 2.77"]}, "curves_in_HSE06": {"columns": "x | Q in u½Å | the cell's energy in eV above its own minimum, of Ba_Hf–N_O(+2) | of Ba_Hf–N_O(+1). Brackets mark a point that the curve leaves out, as one charge's electrons are changing their state there or before it, and a dash one that wasn't obtained.", "points": ["-1.48 | -5.68 | 2.629 | (5.732)", "-1.12 | -4.30 | 1.431 | (4.499)", "-0.74 | -2.84 | 0.604 | 3.452", "-0.34 | -1.31 | 0.128 | 2.428", "0.00 | 0.00 | 0.000 | 1.555", "0.25 | 0.96 | 0.074 | 0.959", "0.50 | 1.92 | 0.307 | 0.462", "0.75 | 2.87 | 0.715 | 0.124", "1.00 | 3.83 | 1.302 | 0.000", "1.27 | 4.86 | 2.117 | 0.162", "1.51 | 5.80 | (2.836) | 0.616", "1.76 | 6.75 | – | 1.415", "2.02 | 7.72 | – | 2.614"]}, "host_crystal": {"primitive_cell_Å": ["5.1136 0.0000 -0.0068", "0.0000 5.1816 0.0000", "-0.8647 0.0000 5.2237"], "supercell_matrix": [[-1, 2, -1], [1, 2, 1], [2, -1, -1]], "nearest_image_Å": 12.4, "means_over_directions_in_r²SCAN": {"optical_permittivity": 4.55, "static_permittivity": 17.6, "mean_longitudinal_optical_phonon_meV": 83}, "masses_of_one_band_and_valley_in_HSE06": {"electron": {"density_of_states": 1.6, "harmonic_mean": 1.3}, "hole": {"density_of_states": 3.1, "harmonic_mean": 2.7}}}, "notes_on_the_results": {"notes_with_values_in_HSE06_unless_they_name_another_method": ["In Ba_Hf–N_O(+2), N has left its site.", "This Ba_Hf–N_O(+1) lies 0.03 eV above the lowest that was found at that charge. The level between the two charges' lowest states is at 2.04 eV from the valence band's edge.", "In Ba_Hf–N_O(+1), N has left its site.", "Ba_Hf–N_O(+1) is never the lowest charge (a negative U), by at least 0.04 eV: +2 and -1 are equal at 2.00 eV from the valence band's edge."]}, "run_times": ["HSE06 relaxation and search for lower electronic states in our DFT code, 3 runs (144 atoms): 32 to 51 s each on one H100.", "HSE06 in our DFT code: both charges' relaxations, the points of both curves, and the searches for lower electronic states (144 atoms): 231 s on one H100.", "HSE06 relaxation of the perfect supercell, and band edges in the primitive cell, in our DFT code (144 atoms): 19 s on one H200.", "HSE06 electron–phonon couplings with the band edges in our DFT code (144 atoms): 182 s on one H100.", "DD-r²SCAN in our DFT code: both charges' relaxations, the points of both curves, and the searches for lower electronic states (144 atoms): 285 s on one H100.", "DD-r²SCAN relaxation of the perfect supercell, and band edges in the primitive cell, in our DFT code (144 atoms): 17 s on one H200.", "HISS in our DFT code: both charges' relaxations, the points of both curves, and the searches for lower electronic states (144 atoms): 296 s on one H100.", "HISS relaxation of the perfect supercell, and band edges in the primitive cell, in our DFT code (144 atoms): 49 s on one H200.", "r²SCAN in our DFT code: both charges' relaxations, the points of both curves, and the searches for lower electronic states (144 atoms): 1,232 s on 32 vCPUs (AMD EPYC 9755).", "r²SCAN relaxation of the perfect supercell, and band edges in the primitive cell, in our DFT code (144 atoms): 20 s on 32 vCPUs (AMD EPYC)."]}